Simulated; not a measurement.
{"material": "amorphous Ge₃₁Sb₁₆As₁₁Se₄₂", "nominal_atomic_percent": {"As": 11.0, "Ge": 31.0, "Sb": 16.0, "Se": 42.0}, "how_its_cells_were_made": "A learned potential (a NEP) cooled 6 melts of about 100 atoms (starting temperature 1200 K) at 0.7 K/ps, under 0.3 GPa, and another, PET-MAD, annealed them. VASP, in r²SCAN+rVV10 without spin, then relaxed each glass's atoms and volume at 0 K. The melts were cooled under a load, which was chosen to bring six trial glasses near their measured densities. So fast a quench leaves more disorder than a real glass has, and the composition may really crystallise or unmix.", "cell": "Number 2 of 6. One cell's values scatter about the glass's.", "atoms_in_the_cell": {"As": 11, "Ge": 32, "Sb": 17, "Se": 43}, "structure": {"method": "A learned potential's quench, last relaxed in r²SCAN+rVV10 by our DFT code.", "cubic_cell_side_angstrom": 14.193, "positions_angstrom": {"As": [[1.4, 14.11, 12.77], [5.7, 1.97, 6.39], [4.65, 8.31, 11.01], [12.91, 1.25, 10.58], [13.71, 0.61, 3.53], [0.24, 2.81, 9.38], [11.42, 3.07, 11.45], [7.05, 8.36, 10.39], [2.07, 2.39, 6.39], [4.79, 3.79, 13.6], [10.38, 10.26, 10.92]], "Ge": [[1.4, 12.02, 11.34], [12.19, 12.52, 2.75], [1.19, 3.45, 11.56], [13.97, 1.82, 5.64], [1.78, 12.3, 4.03], [1.17, 4.74, 5.46], [12.87, 10.58, 4.42], [9.22, 2.89, 1.19], [8.03, 0.86, 8.51], [12.79, 2.53, 2.39], [5.77, 1.74, 0.64], [0.4, 4.13, 1.87], [10.35, 8.44, 5.85], [13.29, 3.33, 13.0], [11.35, 9.58, 8.61], [3.51, 2.58, 11.88], [5.39, 5.6, 5.02], [11.56, 1.03, 8.6], [3.88, 6.02, 12.28], [12.57, 6.58, 11.21], [6.96, 13.55, 2.91], [10.28, 10.98, 5.91], [8.36, 8.02, 4.38], [9.13, 13.3, 1.5], [4.59, 1.14, 8.47], [1.75, 0.65, 2.44], [12.47, 4.42, 9.58], [6.84, 4.0, 7.23], [6.96, 5.84, 1.47], [13.17, 6.31, 7.67], [6.98, 3.63, 12.24], [10.26, 8.57, 12.69]], "Sb": [[7.14, 8.39, 7.63], [3.71, 1.66, 4.35], [11.95, 12.25, 11.77], [13.42, 10.75, 13.86], [12.79, 7.16, 3.15], [2.77, 9.39, 9.39], [7.77, 10.99, 10.71], [2.9, 8.69, 5.1], [6.39, 11.04, 3.79], [4.57, 9.28, 13.58], [8.51, 9.35, 0.44], [6.21, 12.24, 6.48], [1.3, 6.24, 3.17], [9.85, 0.94, 13.71], [2.26, 14.17, 7.77], [8.46, 3.47, 9.39], [7.81, 0.45, 5.8]], "Se": [[1.44, 9.96, 12.48], [7.73, 4.94, 5.2], [2.05, 2.67, 0.98], [12.49, 8.31, 13.5], [3.4, 11.84, 10.02], [12.77, 8.14, 5.67], [1.63, 5.77, 11.33], [1.39, 6.13, 7.45], [8.27, 10.82, 7.49], [3.51, 13.23, 5.67], [4.35, 9.52, 7.26], [9.0, 10.45, 3.79], [4.39, 3.17, 9.71], [9.06, 6.93, 2.28], [7.23, 1.19, 12.94], [6.2, 13.98, 9.61], [9.84, 7.55, 8.08], [7.19, 2.59, 2.42], [13.39, 5.27, 0.14], [10.77, 3.26, 7.94], [13.71, 12.06, 9.84], [10.71, 3.57, 2.93], [10.36, 13.88, 3.5], [8.57, 4.74, 13.94], [14.01, 9.4, 2.58], [3.73, 0.24, 12.23], [0.57, 11.22, 5.83], [4.94, 5.48, 7.38], [4.1, 4.3, 3.56], [5.2, 7.78, 4.1], [12.59, 0.12, 6.7], [3.34, 10.53, 3.29], [3.06, 7.32, 0.0], [10.08, 6.61, 11.36], [12.72, 1.43, 0.24], [10.81, 11.52, 0.86], [12.99, 4.02, 5.54], [5.02, 13.79, 1.49], [13.26, 8.2, 9.44], [6.7, 7.63, 13.71], [7.34, 11.31, 13.23], [1.45, 13.01, 0.7], [9.86, 13.77, 9.39]]}}, "density": {"method": "The volume that VASP's r²SCAN+rVV10 gave after the learned potential's quench.", "known_error": "It was about 4% under the measured density in 32 chalcogenide glasses and films.", "g_per_cm3": 5.0}, "thermal_conductivity": {"method": "Calculated by the harmonic theory of Allen and Feldman, in r²SCAN+rVV10 without spin, by our plane-wave PAW DFT code. That relaxed the cell's atoms again at its volume, to 0.003 eV/Å, and found its force constants by perturbation theory, at 300 eV and Γ. They were interpolated to 4×4×4 wavevectors. The long-ranged forces of the Born charges are left out in this cell, where the filled and empty levels at that k-point, which may be a defect's, lie within 0.5 eV, and the levels there are smeared by 0.05 eV. A mode's diffusivity sums its couplings to the others by the heat flux, and we gave that sum's delta function a Gaussian's standard deviation of 0.39 meV, which is four spacings of the lower half of the modes. The modes have Bose–Einstein statistics, and the structure is frozen at every temperature. Anharmonicity, the long free paths of sound waves, any electrons' heat and a film's interfaces are left out.", "known_error": "It usually reads low, and it failed its check on changes. For about 35 chalcogenide glasses and films at room temperature, it gave a median of about 0.75 of the measured value, and 0.6 to 1.15 for eight in ten. Most bulk selenides read about 0.7, as did Ge₂Sb₂Te₅, the best-measured film, while one laboratory's films and two Te-rich glasses mostly read high. It followed the changes among bulk Ge–Ga–Se glasses, but among like tellurides it did worse than assuming none. Other temperatures are unchecked, and many such glasses soften or crystallise below 600 K.", "at_300_k_w_per_m_k": 0.178, "along_x_y_and_z_at_300_k_w_per_m_k": [0.191, 0.171, 0.171], "by_temperature_w_per_m_k": {"100 K": 0.16, "150 K": 0.17, "200 K": 0.175, "250 K": 0.177, "300 K": 0.178, "400 K": 0.179, "500 K": 0.18, "600 K": 0.18}}, "run_times": ["r²SCAN+rVV10 relaxation, perturbation theory and Allen–Feldman sums in our DFT code (103 atoms): 720 s on 16 vCPUs (AMD EPYC)."]}